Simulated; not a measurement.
{"formula": "NaCu2NbS4", "space_group": "Ama2", "property": "Seebeck coefficient against doping and temperature", "of": {"carriers": "electrons"}, "method": {"name": "Boltzmann equation at a constant relaxation time, on HSE06's bands with spin–orbit coupling, as our own script fitted them to its levels and r²SCAN's", "program": "The DFT code and BoltzTraP2 26.3.1", "known_error": "In our only tests with gaps over 1 eV in r²SCAN, on three oxides and TiCoSb, whose gaps reach 2.2 eV, it fell short of all 14 measured coefficients, typically by a third. Our checks add no k-points between the lines that a note describes, so a value can occasionally be off by several times what they show, above all where many bands cross near an edge, as in a supercell."}, "notes": ["Each mass is that of one parabolic band with as many electrons and the same conductivity or Seebeck coefficient.", "While one sign of carrier conducts, the coefficient depends on how the relaxation time changes with energy, and not on its length. The second set of values has scattering in proportion to the density of states, which in doped crystals missed measurements by more, nearly always falling short, and sometimes had the wrong sign.", "Doping only moves the Fermi level in the static crystal's bands, which is crude at 10²¹ per cm³. Phonon drag and polarons are left out, and whether the crystal can be so doped or so heated isn't calculated.", "The remaining notes are on the crystal's structure and ground state.", "r²SCAN puts Cu's and Ag's filled d levels too high, so such a compound's gap is typically 0.6 to 1.1 eV too narrow, and can close."], "caution": "Some of these results are doubtful; see the notes after them.", "values": {"net_doping_per_cm3": [1e+18, 1e+19, 1e+20, 1e+21], "seebeck_coefficient_microvolt_per_K": {"300 K": [-610, -412, -217, -84], "600 K": [-701, -503, -307, -129], "900 K": [-747, -548, -351, -160]}, "seebeck_coefficient_with_scattering_by_density_of_states_microvolt_per_K": {"300 K": [-583, -384, -184, -9], "600 K": [-642, -443, -245, -63], "900 K": [-689, -490, -292, -103]}, "seebeck_coefficient_by_axis_microvolt_per_K": {"a": {"300 K": [-606, -407, -211, -67], "600 K": [-686, -488, -292, -113], "900 K": [-731, -533, -336, -145]}, "b": {"300 K": [null, null, null, -150], "600 K": [-789, -591, -394, -190], "900 K": [-809, -611, -412, -207]}, "c": {"300 K": [-620, -422, -230, -107], "600 K": [-724, -526, -330, -149], "900 K": [-767, -569, -371, -177]}}, "conductivity_over_relaxation_time_1e18_per_ohm_m_s": {"300 K": [0.016, 0.16, 1.6, 13], "600 K": [0.013, 0.13, 1.3, 11], "900 K": [0.01, 0.1, 1.0, 8.6]}, "conductivity_over_relaxation_time_by_axis_1e18_per_ohm_m_s": {"a": {"300 K": [0.034, 0.34, 3.4, 24], "600 K": [0.026, 0.26, 2.5, 19], "900 K": [0.019, 0.19, 1.8, 15]}, "b": {"300 K": [null, null, null, 1.1], "600 K": [0.00087, 0.0087, 0.09, 1.1], "900 K": [0.00096, 0.0096, 0.097, 1.0]}, "c": {"300 K": [0.014, 0.14, 1.4, 14], "600 K": [0.013, 0.13, 1.3, 12], "900 K": [0.011, 0.11, 1.1, 10]}}, "fermi_level_above_the_conduction_band_bottom_eV": {"300 K": [-0.13, -0.07, 0.0, 0.12], "600 K": [-0.31, -0.19, -0.06, 0.09], "900 K": [-0.52, -0.34, -0.16, 0.05]}, "conductivity_mass_in_electron_masses": {"300 K": [1.7, 1.7, 1.8, 2.2], "600 K": [2.1, 2.1, 2.2, 2.6], "900 K": [2.7, 2.8, 2.8, 3.3]}, "seebeck_mass_in_electron_masses": {"300 K": [2.5, 2.5, 2.4, 2.9], "600 K": [2.5, 2.5, 2.5, 2.5], "900 K": [2.4, 2.4, 2.4, 2.2]}, "highest_power_factor_over_relaxation_time_1e10_W_per_m_K2_s": {"300 K": 9.2, "600 K": 19, "900 K": 23}, "doping_at_that_power_factor_per_cm3": {"300 K": 1e+21, "600 K": 6e+20, "900 K": 7e+20}, "seebeck_coefficient_at_that_power_factor_microvolt_per_K": {"300 K": -84, "600 K": -165, "900 K": -185}, "with_a_coefficient_of_at_least_100_microvolt_per_K": {"highest_power_factor_over_relaxation_time_1e10_W_per_m_K2_s": {"300 K": 8.8}, "doping_at_that_power_factor_per_cm3": {"300 K": 6e+20}, "seebeck_coefficient_at_that_power_factor_microvolt_per_K": {"300 K": -101}}, "gap_of_these_bands_eV": 2.69}, "structure": {"cell": {"a": 7.528, "b": 18.346, "c": 5.541}, "sites": [["Na", "4b", 0.25, 0.1707, 0], ["Cu", "4a", 0, 0, 0.0819], ["Cu", "4b", 0.25, 0.3971, 0.0678], ["Nb", "4b", 0.25, 0.3895, 0.5658], ["S", "4b", 0.25, 0.2934, 0.3071], ["S", "4b", 0.25, 0.4958, 0.3329], ["S", "8c", 0.0046, 0.3961, 0.8148]], "relaxed_in": "r²SCAN", "starting_structure": "a measured one from the Crystallography Open Database"}, "ground_state": {"method": "r²SCAN", "program": "dft", "energy_above_hull_meV_per_atom": 24, "magnetic_order": "none"}, "notes_on_the_results": {"notes": ["The bands are r²SCAN's, corrected by a fit to HSE06's own levels at 36 k-points. Near the edges the fit misses a point that is left out of it by about 4 meV, on average.", "The bands have a gap of 2.69 eV, against a gap of 1.92 eV in r²SCAN with spin–orbit coupling.", "Within 0.3 eV of their bottom, the conduction bands have minima at the zone-boundary point k = (0, 0.5, 0.5) (one valley), at the zone-boundary point k = (0.5, 1, 0) (one valley, shared by 3 bands of one spin, 0.10 eV higher), at the zone-boundary point k = (0.5, 1, 0) (one valley, in one spin–orbit branch, 0.11 eV higher) and at Γ (one valley, in one spin–orbit branch, 0.27 eV higher). Here k is in the reciprocal axes of the conventional cell. Valleys with a barrier of under 15 meV between them count as one. Where the coupling parts the spins, a valley that is named for a point may lie beside it. Where two bands cross, the interpolation can make the crossing look like a valley.", "The sums count the calculated bands' states within 1.2 eV of the band edges, with BoltzTraP2's limit on the Fermi function's argument (fd._FD_XMAX) set to 60. For the second set, our script finds the mean squared velocity at each energy in bins of 0.005 meV, on up to eight randomly shifted k-meshes.", "BoltzTraP2 interpolated the bands from 283 k-points that symmetry leaves distinct, and misses further points near the edges by about 1 meV. The crystal's lattice planes lie up to 9.2 Å apart, so each k-point near a band edge was put on a line of 12 across the zone, at right angles to those planes. As a check, the sums were repeated with lines of half as many, and with a Fourier series that is smoother from one line to the next, each time with other random shifts. That changes the given tables of Seebeck coefficients and conductivities by 4% or less, with a coefficient's size taken as at least 86 μV/K and at most 500. The values along an axis are null wherever it conducts under 2% as well as the best, since the fit's errors of a few meV can exceed the bands' own dispersion along it.", "The values without an axis are for grains of all orientations side by side. It can conduct under 5% as well along b as it does at best, so the coefficient there is of little use.", "The highest power factor is sought among the dopings of 10¹⁷ to 10²¹ per cm³ that give the coefficient the carriers' own sign, and leave the Fermi level within 0.5 eV of the gap. At 300 K it is still rising at one of those limits. At 300 K its coefficient is under 100 μV/K in size, so the carriers' own conduction of heat would leave a poor thermoelectric.", "The remaining notes are on the crystal's structure and ground state.", "The crystal's relaxation moved far from the starting structure."]}, "run_times": {"this_property": ["r²SCAN+SOC single point with band energies, 6 runs (16 atoms, 24 k-points): from 22 s (bands at 6 k-points) to 72 s (bands at 18 k-points) on 16 vCPUs (Intel Xeon), summing to 4.9 min.", "Gaussian-process model of a hybrid's correction to the bands, 3 runs: 2 to 3 s each on 4 vCPUs (AMD EPYC), summing to 7 s.", "HSE06+SOC single point with band energies, 4 runs (16 atoms, 15 k-points, light settings): from 1.7 min (bands at 6 k-points) to 4.8 min (bands at 9 k-points) on 32 vCPUs (Intel Xeon), summing to 12 min.", "r²SCAN+SOC single point with band energies, 2 runs (16 atoms, 24 k-points, bands at 85 k-points): 2.7 to 3.4 min each on 16 vCPUs (Intel Xeon).", "BoltzTraP2, band interpolation and Boltzmann transport, 3 runs (16 atoms, 34 bands): from 24 s to 41 s (both of those: 283 irreducible k-points) on 4 vCPUs (AMD EPYC), summing to 92 s.", "BoltzTraP2, band interpolation and search for valleys (16 atoms, 34 bands, 119 irreducible k-points): 5 s on 4 vCPUs (AMD EPYC).", "Together these used 9.7 vCPU-hours."]}}